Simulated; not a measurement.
{"formula": "CdSiAs2", "space_group": "I-42d", "property": "the electronic and static permittivities, Born charges and optical vibrations at Γ", "method": {"name": "the dielectric response, starting from the crystal as relaxed in HSE06", "program": "our DFT code", "run_in": "HSE06", "as_run": ["Our DFT code calculated the response to a field and the vibrations at Γ by perturbation theory in HSE06, for the relaxed crystal. The force constants come from a coarser k-mesh than usual, and are corrected by the change that r²SCAN shows between the two."], "by_quantity": ["birefringence: HSE06, of the electrons alone, at long wavelengths; in size", "refractive index: HSE06, of the electrons alone, at long wavelengths"], "in_general": "Perturbation theory gives the electronic permittivity and, except in most magnets, the Born charges. Where it can't take the ground state's functional, another stands in. Harmonic vibrations give the ions' part. Against measurements, r²SCAN's electronic permittivity was typically 5% off (HSE06's 2%), at worst 31% high or 66% low, and the top frequency 3%. Across 120 crystals, r²SCAN's static permittivity was typically 4% off below 20, and 21% above. Our DFT code gives the electrons' response and force constants. A repeat uses VASP. Our own scripts take slopes where runs give only forces or Berry phases, impose symmetry and sum rules, find the modes, and apply Gonze and Lee's formulas."}, "notes": ["Our DFT code calculated the response to a field and the vibrations at Γ by perturbation theory in HSE06, for the relaxed crystal. The force constants come from a coarser k-mesh than usual, and are corrected by the change that r²SCAN shows between the two."], "values": {"electronic_permittivity": 10.64, "static_permittivity": 12.9, "refractive_index": 3.262, "birefringence": 0.017, "lowest_optical_vibration_at_Γ_in_cm⁻¹": 53, "highest_vibration_at_Γ_without_the_longitudinal_shift_in_cm⁻¹": 396, "highest_vibration_at_Γ_with_the_longitudinal_shift_in_cm⁻¹": 409}, "structure": {"cell": {"a": 5.917, "c": 10.954}, "sites": [["Cd", "4a", 0, 0, 0], ["Si", "4b", 0, 0, 0.5], ["As", "8d", 0.2909, 0.25, 0.125]], "relaxed_in": "HSE06", "starting_structure": "a calculated one from the Materials Project"}, "notes_on_the_results": {"notes": ["Electronic permittivity ε∞, with the ions held: 10.68 in the plane of a and b and 10.57 along c, with a mean of 10.64. Well below the gap and above the vibrations, the mean gives a refractive index of 3.262, and the birefringence is 0.017, with the lower index for a field along c.", "Born charges in e, as means over directions: Cd +2.16 (principal values +1.78, +2.35 and +2.35), Si +1.94, As −2.05 (principal values −2.20, −2.11 and −1.85).", "Static permittivity, with the ions free and the cell held: 13.2 in the plane of a and b and 12.5 along c, with a mean of 12.9. Of the 2.29 that the ions add to the mean, 0.48 comes from the vibration at 117 cm⁻¹ (kinetic energy 51% As, 33% Cd and 16% Si), 0.47 from that at 396 cm⁻¹ (80% Si and 20% As) and 0.42 from that at 180 cm⁻¹ (59% As and 31% Cd). The lowest vibration that adds 0.1 or more is at 85 cm⁻¹ (43% Cd, 39% As and 18% Si), and adds 0.13. The polar vibrations' mean frequency, weighted by what each adds and taken over inverse squares, is 164 cm⁻¹. That leaves out those under 85 cm⁻¹, which together add only 0.07.", "Optical vibrations at Γ, without the longitudinal shift, in cm⁻¹: 53* (×2), 79, 85*, 117* (×2), 180* (×2), 184, 194* (×2), 196, 202*, 215, 225, 376* (×2), 378*, 388, 396* (×2). Those marked * are infrared-active. The lowest one's kinetic energy is 65% Cd and 34% As, and the highest one's 80% Si and 20% As. With the field that a long polar wave brings, the highest frequency in any direction is 409 cm⁻¹."]}, "run_times": {"this_calculation": ["Our DFT code, HSE06 DFPT Γ-point phonons with their ground state (8 atoms, 32 k-points): 3.4 min on 16 vCPUs (Intel Xeon).", "Our DFT code, r²SCAN DFPT Γ-point phonons with their ground state (8 atoms, 32 k-points): 26 s on 4 vCPUs (AMD EPYC).", "Our DFT code, r²SCAN DFPT Γ-point phonons with their ground state (8 atoms, 147 k-points): 93 s on 16 vCPUs (Intel Xeon).", "Our DFT code, HSE06 single point (8 atoms, 75 k-points): 30 s on 16 vCPUs (Intel Xeon).", "Our DFT code, HSE06 DFPT permittivity and Born charges with their ground state (8 atoms, 75 k-points, 1,600-point non-uniform k-mesh for the field's response in a reduced basis, 2×2×2 k-mesh for the exact exchange in that response): 22 min on 32 vCPUs (AMD EPYC).", "Together these used 13 vCPU-hours."]}}